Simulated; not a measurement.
{"formula": "ThNp2F11", "space_group": "Ibam", "property": "magnetic ground state among collinear orders", "method": {"name": "r²SCAN+U (U = 1 eV on Np)", "program": "dft", "known_error": "Our tests don't give its error for the magnetic order of a compound of Np or Pu, and it can choose the wrong order, or give one to a crystal that really has none."}, "notes": ["The moments are spins alone, and a site's is that within a sphere whose radius is about 0.4 of its atom's shortest bond.", "The values with spin–orbit coupling rest on a further run, with no atom moved and the spins started along c. All the others leave it out. A small change in an actinide's spin doesn't show that the coupling matters little.", "The polarisation is averaged over about 0.1 eV.", "The moments on neptunium are the spins alone, without the orbital moment, which opposes the spin and is usually as large or larger. The real moments on neptunium, and their order, may be quite different, or they may vanish."], "caution": "Some of these results are doubtful; see the notes after them.", "structure": {"cell": {"a": 8.412, "b": 10.736, "c": 11.338}, "sites": [["Th", "4a", 0, 0, 0.25], ["Np", "8j", 0.1411, 0.3197, 0], ["F", "4d", 0.5, 0, 0], ["F", "8j", 0.1309, 0.7162, 0], ["F", "16k", 0.0891, 0.171, 0.1413], ["F", "16k", 0.2163, 0.0681, 0.3631]], "relaxed_in": "r²SCAN+U (U = 1 eV on Np)", "starting_structure": "a calculated one from the Alexandria database"}, "values": {"magnetic_order": "ferromagnetic", "kind_of_order_is_decided_in_this_method": false, "net_moment_μB_per_formula_unit": 7.0, "magnetisation_T": 0.32, "site_moments_μB": {"Np": 3.0}, "spin_polarisation_at_fermi_level_percent": 100, "whole_band_gap_of_the_insulating_spin_eV": 6.72, "with_spin_orbit": {"sizes_of_spin_moments_μB": {"Np": 2.87}, "net_spin_moment_μB_per_formula_unit": 6.74}, "without_it_on_the_same_k_points": {"sizes_of_spin_moments_μB": {"Np": 3.0}, "net_spin_moment_μB_per_formula_unit": 7.0}, "list_of_orders": [{"order": "spins opposed in none of the Np–Np pairs at 4.46 Å, none at 4.54 Å, all at 6.14 Å and all at 6.86 Å", "energy_meV_per_magnetic_atom": -0.1}, {"order": "parallel spins", "energy_meV_per_magnetic_atom": 0}, {"order": "spins opposed in all of the Np–Np pairs at 4.46 Å, none at 4.54 Å, half at 6.14 Å and all at 6.86 Å", "energy_meV_per_magnetic_atom": 1.9}, {"order": "spins opposed in all of the Np–Np pairs at 4.46 Å, none at 4.54 Å, half at 6.14 Å and none at 6.86 Å", "energy_meV_per_magnetic_atom": 2.0}, {"order": "spins opposed in all of the Np–Np pairs at 4.46 Å, all at 4.54 Å, half at 6.14 Å and all at 6.86 Å", "energy_meV_per_magnetic_atom": 32}]}, "ground_state": {"method": "r²SCAN+U", "program": "dft", "energy_above_hull_meV_per_atom": 64}, "notes_on_the_results": {"notes": ["By their coarse meshes of k-points, the list's energies can be several meV off.", "The magnetic order is undecided, since the lowest states are too close to rank with confidence. One of them has opposed spins and no net moment, and the values are for another. The pairs that F bridges at over 140° are Np–F–Np at 4.46 Å (159°) and 4.54 Å (180°).", "This is the lowest state found from 11 collinear starts. The list's distances and energies, per Np, are from rougher runs with fewer k-points, on the structure relaxed from parallel spins. With the full k-points, and relaxed only where that promised a gain, the best other state lies within 0.1 meV per Np of it. The list leaves out further states, from +8.4 up.", "The electrons with a U may settle in several states, and this is the lowest that a search found in this cell.", "The ground state's Fermi level lies about 0.2 eV above a gap of about 1.0 eV, with 2 electrons between them for every 28 atoms, and about 0.1 eV below a gap of about 1.5 eV, with 2 holes between them for every 28 atoms. It is a half-metal, with its gap in the minority spin.", "The crystal comes out as a metal with its U, which suits insulators: a U favours moments, and an order of charges or orbitals that would open a gap can be missed."]}}